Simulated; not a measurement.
{"series": "Adatoms on Ru(0001) with Pb in a quarter of its top layer", "what_changes": "the adatom", "about": "These values are gathered from the members' own records, and the series may have further members that aren't given here. A pair of members is compared in the methods that have both. The methods disagree on it if two put it in opposite orders, each by more than any stated margin, and it's otherwise too close to tell if one is within that margin. Signs are counted likewise. A percentage is null where the mean size is within the margin. Agreement between methods doesn't show that they're right.", "quantities": [{"quantity": "barrier for hopping, in the easiest direction, in eV", "methods_and_checks": ["Plane-wave PAW in the DFT code. Sites and paths were searched on a learned potential that was corrected to each member's first method, and were converged in every semilocal one, while any hybrid's values are single points. A barrier for hopping is the highest saddle on the lowest route that was found from the adatom's lowest site to a copy of it, less that site's energy. On flat faces, mostly of metals, r²SCAN+rVV10's barriers have a median error of 26% against 87 measurements, which misses our mark of 20%. No strained, capped, alloyed or partly covered metal was among them."], "members": [{"member": "Co", "note": "Its own record lists a doubt, and the adatom is only metastable on the surface. A rearranged structure has an adsorption energy of -6.48 eV in PBEsol.", "PBEsol": 1.02, "r²SCAN+rVV10": 0.733, "RPBE": 0.904}, {"member": "Cu", "note": "Its own record lists a doubt.", "PBEsol": 0.639, "r²SCAN+rVV10": 0.641, "RPBE": 0.527}, {"member": "Mo", "note": "Its own record lists a doubt, and the adatom is only metastable on the surface. A rearranged structure has an adsorption energy of -7.86 eV in PBEsol.", "PBEsol": 1.796, "r²SCAN+rVV10": 1.606, "RPBE": 1.764}, {"member": "Ru", "note": "Its own record lists a doubt, and the adatom is only metastable on the surface. A rearranged structure has an adsorption energy of -8.44 eV in PBEsol.", "PBEsol": 1.149, "r²SCAN+rVV10": 0.978, "RPBE": 1.139}], "agreement": {"margin": 0.02, "all methods": {"on_each_member's_sign": {"agree": 4, "disagree": 0}, "on_each_pair's_order": {"agree": 6, "disagree": 0}}, "r²SCAN+rVV10 against PBEsol": {"on_each_member's_sign": {"agree": 4, "disagree": 0}, "on_each_pair's_order": {"agree": 6, "disagree": 0}, "mean_difference": -0.162, "mean_absolute_difference_as_percent_of_the_mean_size": 14.1, "mean_absolute_difference_in_changes_between_members_as_percent_of_their_mean_size": 24.6}, "RPBE against PBEsol": {"on_each_member's_sign": {"agree": 4, "disagree": 0}, "on_each_pair's_order": {"agree": 6, "disagree": 0}, "mean_difference": -0.0675, "mean_absolute_difference_as_percent_of_the_mean_size": 5.9, "mean_absolute_difference_in_changes_between_members_as_percent_of_their_mean_size": 11.1}}}, {"quantity": "barrier for exchange with a surface atom, in eV", "methods_and_checks": ["Plane-wave PAW in the DFT code. Sites and paths were searched on a learned potential that was corrected to each member's first method, and were converged in every semilocal one, while any hybrid's values are single points. In an exchange the adatom takes a surface atom's place, and that atom becomes the adatom. On flat faces, mostly of metals, r²SCAN+rVV10's barriers have a median error of 26% against 87 measurements, which misses our mark of 20%. No strained, capped, alloyed or partly covered metal was among them."], "members": [{"member": "Co", "note": "Its own record lists a doubt, and the adatom is only metastable on the surface. A rearranged structure has an adsorption energy of -6.48 eV in PBEsol.", "PBEsol": 1.148, "r²SCAN+rVV10": 1.07, "RPBE": 0.98}, {"member": "Cu", "note": "Its own record lists a doubt.", "PBEsol": 1.164, "r²SCAN+rVV10": 1.174, "RPBE": 0.961}, {"member": "Mo", "note": "Its own record lists a doubt, and the adatom is only metastable on the surface. A rearranged structure has an adsorption energy of -7.86 eV in PBEsol.", "PBEsol": 1.662, "r²SCAN+rVV10": 1.535, "RPBE": 1.509}, {"member": "Ru", "note": "Its own record lists a doubt, and the adatom is only metastable on the surface. A rearranged structure has an adsorption energy of -8.44 eV in PBEsol.", "PBEsol": 1.393, "r²SCAN+rVV10": 1.253, "RPBE": 1.289}], "agreement": {"margin": 0.02, "all methods": {"on_each_member's_sign": {"agree": 4, "disagree": 0}, "on_each_pair's_order": {"agree": 5, "disagree": 0, "too_close_to_tell": 1}}, "r²SCAN+rVV10 against PBEsol": {"on_each_member's_sign": {"agree": 4, "disagree": 0}, "on_each_pair's_order": {"agree": 5, "disagree": 0, "too_close_to_tell": 1}, "mean_difference": -0.0837, "mean_absolute_difference_as_percent_of_the_mean_size": 6.6, "mean_absolute_difference_in_changes_between_members_as_percent_of_their_mean_size": 28.2}, "RPBE against PBEsol": {"on_each_member's_sign": {"agree": 4, "disagree": 0}, "on_each_pair's_order": {"agree": 5, "disagree": 0, "too_close_to_tell": 1}, "mean_difference": -0.157, "mean_absolute_difference_as_percent_of_the_mean_size": 11.7, "mean_absolute_difference_in_changes_between_members_as_percent_of_their_mean_size": 17.6}}}, {"quantity": "adsorption energy, in eV", "methods_and_checks": ["Plane-wave PAW in the DFT code. Sites and paths were searched on a learned potential that was corrected to each member's first method, and were converged in every semilocal one, while any hybrid's values are single points. An adsorption energy is from the clean slab and the free atom, and is negative where the atom binds. Against 26 measured adsorption energies of metal atoms, nearly all on metals, r²SCAN+rVV10's median error is 26% (0.53 eV; always guessing the measured median gives 15%), and it binds too strongly in 21. That misses our mark of 10%."], "members": [{"member": "Co", "note": "Its own record lists a doubt, and the adatom is only metastable on the surface. A rearranged structure has an adsorption energy of -6.48 eV in PBEsol.", "PBEsol": -4.475, "r²SCAN+rVV10": -3.55, "RPBE": -3.25}, {"member": "Cu", "note": "Its own record lists a doubt.", "PBEsol": -3.324, "r²SCAN+rVV10": -3.301, "RPBE": -2.497}, {"member": "Mo", "note": "Its own record lists a doubt, and the adatom is only metastable on the surface. A rearranged structure has an adsorption energy of -7.86 eV in PBEsol.", "PBEsol": -5.681, "r²SCAN+rVV10": -4.411, "RPBE": -4.463}, {"member": "Ru", "note": "Its own record lists a doubt, and the adatom is only metastable on the surface. A rearranged structure has an adsorption energy of -8.44 eV in PBEsol.", "PBEsol": -5.96, "r²SCAN+rVV10": -4.759, "RPBE": -4.598}, {"member": "W", "note": "Its own record lists a doubt, and the adatom is only metastable on the surface. A rearranged structure has an adsorption energy of -9.85 eV in PBEsol.", "PBEsol": -7.124, "r²SCAN+rVV10": -6.088, "RPBE": -5.88}], "agreement": {"margin": 0.02, "all methods": {"on_each_member's_sign": {"agree": 5, "disagree": 0}, "on_each_pair's_order": {"agree": 10, "disagree": 0}}, "r²SCAN+rVV10 against PBEsol": {"on_each_member's_sign": {"agree": 5, "disagree": 0}, "on_each_pair's_order": {"agree": 10, "disagree": 0}, "mean_difference": 0.891, "mean_absolute_difference_as_percent_of_the_mean_size": 16.8, "mean_absolute_difference_in_changes_between_members_as_percent_of_their_mean_size": 30.5}, "RPBE against PBEsol": {"on_each_member's_sign": {"agree": 5, "disagree": 0}, "on_each_pair's_order": {"agree": 10, "disagree": 0}, "mean_difference": 1.18, "mean_absolute_difference_as_percent_of_the_mean_size": 22.1, "mean_absolute_difference_in_changes_between_members_as_percent_of_their_mean_size": 12.1}}}]}